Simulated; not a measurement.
{"formula": "BaAg2SnS4", "space_group": "I222", "property": "relaxed structure and ground state", "method": {"name": "r²SCAN", "program": "ABINIT 10.8.3", "in_general": "The crystal is relaxed with density functional theory in ABINIT, a plane-wave PAW code, using r²SCAN, a meta-GGA functional, with spin. DFT starts from a learned potential's guess (PET-MAD or PET-OMat) where that lies near the starting structure, and from the starting structure too where the guess goes far. A few collinear magnetic orders are tried wherever a moment survives, and the relaxation keeps the starting symmetry unless such an order lowers it. All this is at 0 K, for perfectly ordered crystals, without zero-point energy, spin–orbit coupling, a Hubbard U or long-range dispersion forces. ABINIT's PAW files are the JTH set, which was made with PBE."}, "structure": {"cell": {"a": 6.86, "b": 7.244, "c": 8.232}, "sites": [["Ag", "4i", 0, 0, 0.3153], ["Ba", "2b", 0.5, 0, 0], ["Sn", "2d", 0, 0.5, 0], ["S", "8k", 0.2031, 0.3092, 0.1693]], "relaxed_in": "r²SCAN", "starting_structure": "a measured one from the Crystallography Open Database", "before_relaxation": {"space_group": "I222", "cell": {"a": 6.854, "b": 7.127, "c": 8.117}, "sites": [["Ag", "4i", 0, 0, 0.2959], ["Ba", "2b", 0.5, 0, 0], ["Sn", "2d", 0, 0.5, 0], ["S", "8k", 0.2016, 0.3057, 0.1681]]}}, "values": {"volume_Å3_per_atom": 25.56, "density_g_per_cm3": 4.87, "formation_energy_eV_per_atom": -0.925, "band_gap_eV": 0.81, "least_direct_gap_eV": 1.29, "magnetic_order": "none"}, "measured": ["Measured at an unlisted temperature: a = 6.854 Å, b = 7.127 Å and c = 8.117 Å (Teske and Vetter, Zeitschrift für anorganische und allgemeine Chemie 427, 200, 1976; COD 1509717). The relaxed volume is 3.2% larger. In the measured cell, the relaxed fractional coordinates put every atom within 0.16 Å of its measured place."], "notes_on_the_results": {"notes": ["Relaxed BaAg₂SnS₄: space group I222, 8 atoms in the primitive cell, 25.56 Å³ per atom, 4.87 g/cm³", "Neighbours: Ag has 4 S (2 at 2.46 and 2 at 2.90 Å, the nearest two 174° apart) and 1 Ag at 3.04 Å [AgS₄, with angles of 89, 93, 131 and 174°]. Ba has 8 S (4 at 3.33 and 4 at 3.36 Å) [BaS₈ triangular dodecahedron]. Sn has 4 S at 2.41 Å [SnS₄ tetrahedron]. S has 1 Sn at 2.41 Å, 2 Ag at 2.46 and 2.90 Å and 2 Ba at 3.33 and 3.36 Å. The shortest Ag–Sn distance is 3.75 Å and Ag–Ba 3.93 Å.", "DFT ends in this structure both from the starting structure and from a learned potential's guess.", "Formation energy: −0.925 eV per atom, from fcc Ag (space group Fm-3m), bcc Ba (space group Im-3m), grey Sn (space group Fd-3m) and orthorhombic S₈ (space group Fddd).", "Magnetism: no moments survive from a start with parallel spins.", "Band gap (r²SCAN): 0.81 eV, indirect, from the zone-boundary point k = (0, 0, 1) to Γ. The least direct gap is 1.29 eV, at the zone-boundary point k = (0, 0, 1). Here k is in the reciprocal axes of the conventional cell."]}, "run_times": {"this_calculation": ["ABINIT, r²SCAN single point, 3 runs (8 atoms): from 97 s (3×3×3 k-mesh, spin-polarised, light settings) to 2.8 min (108 k-points) on 16 vCPUs (Intel Xeon), summing to 6.1 min.", "The learned potential PET-OMat, finite-difference Hessian to precondition DFT's relaxation, 3 runs (8 atoms): 8 to 12 s each on 4 vCPUs (Intel Xeon), summing to 28 s.", "ABINIT, r²SCAN relaxation, 3 runs (8 atoms): from 4.0 min (3×3×3 k-mesh, 3 steps) to 5.4 min (16 k-points, 5 steps) on 16 vCPUs, summing to 14 min.", "ABINIT, r²SCAN single point with band energies (8 atoms, 108 k-points, bands at 110 k-points): 4.2 min on 16 vCPUs (Intel Xeon).", "Together these used 6.5 vCPU-hours."]}}